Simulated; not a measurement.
{"formula": "MgAl2C2", "space_group": "P-3m1", "property": "point defect", "of": {"defect": "C on Al's site"}, "method": {"name": "r²SCAN supercell at one k-point, searched from several starting structures in PBEsol, corrected for its size, and set against HSE06's band edges", "program": "VASP 6.6.1, with our DFT code for the band edges and the permittivity, and pydefect 0.10.1 for the correction", "known_error": "This sort of defect wasn't checked systematically, but donors' levels deeper than 0.1 eV were 0.4 eV from measured ones on average, and anion vacancies' 0.6 eV; formation energies were 0.5 eV off for Schottky and Frenkel pairs, nearly all in halides, and a like calculation of neutral oxygen vacancies was 0.8 eV off."}, "notes": ["Charges from +1 to −3 were calculated, in a supercell of 90 atoms whose images lie 10.1 Å apart. There, at one mean-value k-point, away from Γ, VASP relaxed 19 defect structures with PBEsol, and then, with r²SCAN, the best at each charge that the defect held. A relaxation stops, often at its first step in the second functional, once it is predicted to gain under 4 meV more in the first or 8 meV in the second, and that gain is counted. One that runs out of steps may have up to 50 meV left. The size correction (after Kumagai and Oba) uses a static permittivity of 15 to 30 by axis.", "Aligned by the mean electrostatic potential, HSE06's valence-band top lies 0.42 eV below r²SCAN's, and its conduction-band bottom 0.04 eV below r²SCAN's, whose gap is 2.12 eV with the supercell's settings. Unless it is said below, a deep level stays put while those edges move, so its depth changes by that edge's shift.", "The remaining notes are on the crystal's structure and ground state.", "The gap in r²SCAN is typically 20 to 30% too narrow, by our tests."], "caution": "Some of these results are doubtful; see the notes after them.", "values": {"host_band_gap_eV": 2.49, "stable_charges": null, "transition_levels": [{"charges": "+1/0", "above_valence_band_eV": 1.68, "below_conduction_band_eV": 0.82}, {"charges": "0/-1", "above_valence_band_eV": null, "below_conduction_band_eV": null}, {"charges": "-1/-2", "above_valence_band_eV": null, "below_conduction_band_eV": null}], "formation_energy_with_fermi_level_at_valence_band_top_eV": {"+1": 2.7, "0": 4.38, "-1": null, "-2": 8.49, "-3": 11.09}, "formation_energy_with_fermi_level_in_mid_gap_eV": 3.95, "growth_for_these_energies": {"favours_the_defect": "most", "chemical_potentials_from_elements_at_0_K_eV": {"C": 0.0, "Al": -0.47}, "in_equilibrium_with": ["elemental C", "elemental Mg"]}, "opposite_growth": {"chemical_potentials_from_elements_at_0_K_eV": {"C": -0.35, "Al": -0.12}, "in_equilibrium_with": ["elemental Mg", "solid Al₄C₃ from the Materials Project"], "adds_to_formation_energy_eV": 0.7}, "unpaired_electrons": {"+1": 0, "0": 1, "-1": 0, "-2": 1}, "capture_of_a_carrier": {"charge_before": 0, "captures": "hole", "zero_phonon_line_eV": 1.68, "relaxation_energy_eV": 0.35, "mean_phonon_energy_meV": 75, "huang_rhys_factor": 4.7, "classical_barrier_to_nonradiative_capture_eV": 1.24, "emission_peak_if_radiative_eV": 1.33, "emission_width_at_300_K_eV": 0.41}}, "structure": {"cell": {"a": 3.373, "c": 5.785}, "sites": [["Mg", "1a", 0, 0, 0], ["Al", "2d", "1/3", "2/3", 0.3506], ["C", "2d", "1/3", "2/3", 0.7296]], "relaxed_in": "r²SCAN", "starting_structure": "a measured one from the Crystallography Open Database"}, "ground_state": {"method": "r²SCAN", "program": "our DFT code", "energy_above_hull_meV_per_atom": 0, "magnetic_order": "none"}, "notes_on_the_results": {"notes": ["At a charge of +1, it has 3 C at 1.54 Å, where Al had 4 C at 2.00 to 2.19 Å (of which 1 C is now 2.98 Å away), and lies 0.4 Å off the site. At a charge of 0, with one unpaired electron and 63% of the atoms' spin on one C, it has 3 C at 1.59 Å, where Al had 4 C at 2.00 to 2.19 Å (of which 1 C is now 3.02 Å away), and lies 0.4 Å off the site. At a charge of −2, with one unpaired electron and 60% of the atoms' spin on one C, it has 2 C at 1.58 Å, where Al had 4 C at 2.00 to 2.19 Å (of which 2 C are now 2.84 to 3.27 Å away), and lies 1.1 Å off the site.", "At a charge of 0 the defect can capture a hole from the valence-band top, which frees 1.68 eV. The atoms then move, by 0.8 amu^½ Å in mass-weighted distance, and give 0.35 eV to phonons, so the emission peaks at 1.33 eV. Of that relaxation, 0.16 eV is the correction for the cell's size, mostly for the ions' polarisation beyond it. The motion and its forces are only those within the cell. By the forces that set off that motion, the phonons' mean energy is 75 meV, and so the Huang–Rhys factor is 4.7. That makes the band 0.38 eV wide at half its height in the cold, and 0.41 eV at 300 K. The two states' parabolas cross 1.2 eV up, which is the classical barrier to capture without light. Any error in HSE06's gap passes into these energies. Stiff modes rule the phonons' mean energy, so the Huang–Rhys factor is a lower bound. In our tests in GaN, this method's emission peaks were 0.15 to 0.9 eV too low.", "The closed shell at a charge of −1 came out unstable beside a stable open one, from whose structure it wasn't started. So a lower form or spin of it may have been missed, and its energy and levels aren't settled.", "These numbers aren't settled, and are only for information. The charges that came out stable are +1, 0 and −2. With the Fermi level at the valence-band top, the formation energy came out at 6.65 eV at a charge of −1. Counted from the valence-band top, the runs put the level (0/−2) at 2.06 eV.", "Its structure at a charge of −1 isn't described here, and may differ by bonds that are broken or made. Only the nearest neighbours are listed, so longer bonds may be left out. HSE06 often makes so wide a gap too narrow, by a few tenths of an eV or, in the widest, by over 2 eV, so levels may lie further from one edge or both than is given, and one just inside the true gap may be missed. The edges' error also passes into the formation energies of charged states, and of those with a shallow or localised carrier."]}, "run_times": {"this_property": ["Our DFT code, r²SCAN single point (5 atoms, 196 k-points): 5 s on 4 vCPUs (AMD EPYC).", "Our DFT code, HSE06 single point with band energies (5 atoms, 196 k-points, bands at 3 k-points): 16 s on 16 vCPUs (AMD EPYC).", "Our DFT code, r²SCAN single point with band energies (5 atoms, 375 k-points, bands at 4 k-points): 3 s on 4 vCPUs (Intel Xeon 6975P-C).", "Our DFT code, r²SCAN DFPT Γ-point phonons, permittivity and Born charges with their ground state (5 atoms, 196 k-points, further k-points of its own for the field's response): 10 s on 4 vCPUs (AMD EPYC 9R45).", "pydefect, finite-size charge corrections, 24 runs: 2 to 4 s each on 4 vCPUs, summing to 63 s.", "Its runs, timed or not, include those on the perfect crystal, and any on an element, but not those behind its hull of competing phases."]}}